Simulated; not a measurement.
{"property": "charge levels of a point defect", "host": "germanium", "formula": "Ge", "space_group": "Fd-3m", "defect": "Al on a site of Ge", "symbol": "Al_Ge", "method": "The defects' values and the gaps are calculated by DFT, and not measured. The main ones are the hybrid HSE06's, with r²SCAN's beside them where those were obtained. The program is the DFT code, a plane-wave PAW code, at 420 eV, with one mean-value k-point in each supercell. In every functional the cell is held at r²SCAN's lattice, and the host's sites and the distances between them are r²SCAN's. At each charge r²SCAN relaxed many starts in the small cell (sites, bonds made or broken, spins and random moves), and the best of those in the main cell. HSE06 then relaxed the best few at the charges that might be stable, with further starts where a carrier might settle on one atom. In the main cell the lowest states' energies add r²SCAN's change from that k-point to a 2×2×2 mesh. Charged cells have Kumagai and Oba's correction (Phys. Rev. B 89, 195205), by our own code, with the static permittivity. Band edges are the perfect crystal's in the same functional, a hybrid's from a coarse mesh plus r²SCAN's change to a fine one, and they aren't shifted to the measured gap. As a check of the size, r²SCAN's lowest structures were relaxed again in the large cell. There is no spin–orbit coupling, dispersion term or vibrational energy. Each run's spin is collinear and fixed. Open shells with no net spin were tried only on dangling bonds in a covalent crystal, or where some moments had turned over by themselves. Holes on separate anions were mostly tried only with parallel spins, so their net spin is undecided.", "known_error": "Against 60 measured levels of pairs, most of them in Si and none a deep one in an oxide, this method's HSE06 missed by 0.09 eV on average and by at most 0.42, so close levels or spins may be in the wrong order, and 14 of the 60 came out metastable or at or beyond a band's edge. Against 18 measured binding energies HSE06 missed by 0.21 eV on average and by at most 0.74, nearly always binding too strongly. Other functionals' values weren't checked against measurements. Levels in wide-gap oxides and nitrides are probably less sure, since they move with the share of exact exchange. The large cell moved about 95% of r²SCAN's levels and bindings by 0.09 eV or less, though it tends to move a layered host's further. Searching 61 defects again, with three times the random moves, found a lower state in HSE06 for 5 of them, by 0.2 to 0.5 eV, and at 7 of 183 stable charges.", "definitions": "Each charge has the lowest sites, shape and spin that were found for it, so a level may join states on unlike sites. Levels are thermodynamic. Stable charges, structures and unlabelled values are HSE06's. A level at or just beyond an edge is of a localised state, and may lie inside the real gap, above all where HSE06's is too narrow. Another functional's values are for the same charges, from its own valence band, and may lie outside its own gap. They're left out where no such state was obtained in it, or its lowest isn't counted. A state isn't counted if a carrier has over 30% of its weight spread on the far half of the atoms, so shallow, hydrogen-like levels are missing, and such a donor or acceptor shows as charged across the gap. Nor is one in which the host breaks down at an extreme charge, by joining its anions with more holes than the parts bring or by further atoms leaving their sites, though most that have a milder charge's shape do count, as do most pairs with v_O at +2. Such states weren't searched in full. A state's energy is its cell's less the perfect cell's, with its electrons exchanged at the valence band's top and no reservoir for its atoms. Its nearest atoms are in Å from its middle. An atom's moment is the spin in its share of the cell, which can be a neighbour's dangling bond's. A small v is a vacancy.", "notes_with_values_in_HSE06_unless_they_name_another_method": [], "band_gap_eV": {"HSE06": 0.75, "r2SCAN": 0.35}, "stable_charges_in_HSE06": [-1], "charge_transition_levels": [], "states": [{"method": "HSE06, with r²SCAN's change to the finer mesh in its energy", "charge": -1, "stable_for_fermi_levels_eV": [0.0, 0.75], "net_spin_μB": 0, "structure": "One Al lies on a 4-fold site of Ge, with 4 Ge at 2.45 to 2.46 Å.", "energy_eV": {"HSE06": 3758.396}, "of_which_Kumagai_Oba_correction_eV": 0.089, "nearest_atoms": ["Al 0.00 0.00 0.00", "Ge 1.41 1.41 1.42", "Ge -1.42 1.41 -1.41", "Ge 1.41 -1.42 -1.41", "Ge -1.42 -1.42 1.42"]}], "search": {"charges_tried": [-3, -2, -1, 0, 1], "r2SCAN_relaxations_in_the_small_cell": 142, "r2SCAN_relaxations_in_the_main_cell": 5, "HSE06_relaxations": 1}, "host_crystal": {"lattice": "relaxed in r²SCAN", "primitive_cell_Å": ["0.0000 2.8377 -2.8377", "-2.8373 -2.8377 0.0000", "0.0000 2.8377 2.8377"], "atoms_Å": ["Ge -2.1280 0.7094 -2.1283", "Ge -0.7093 2.1283 2.1283"], "static_permittivity_in_r2SCAN_xx_yy_zz": [17.6, 17.6, 17.6], "supercells": {"small": {"atoms": 64, "nearest_image_Å": 11.3}, "main": {"atoms": 216, "nearest_image_Å": 17.0, "matrix": [[3, 6, 3], [3, 0, 3], [3, 0, -3]], "k_point": [0.23, -0.23, -0.25]}, "large": {"atoms": 440, "nearest_image_Å": 23.7}}}, "run_times": ["search of many r²SCAN relaxations, four at a time, in the small cell, 5 runs (64 atoms): 407 to 1,339 s each on 16 vCPUs (AMD EPYC).", "r²SCAN relaxation, in the main cell: 79 s on 32 vCPUs (AMD EPYC).", "r²SCAN relaxation, in the main cell, 5 runs: 6 to 9 s each on one H100.", "HSE06 band edges, in the primitive cell (2 atoms): 10 s on 32 vCPUs (AMD EPYC).", "r²SCAN band edges, in the primitive cell, 2 runs (2 atoms): 6 to 20 s each on 32 vCPUs (AMD EPYC).", "HSE06 relaxation, in the main cell, 2 runs: 16 to 18 s each on one H100.", "r²SCAN single point, in the main cell on 2×2×2 k-points: 239 s on 32 vCPUs (AMD EPYC).", "r²SCAN single point, in the main cell on 2×2×2 k-points, 2 runs: 10 s each on one H100.", "r²SCAN single point, in the main cell: 5 s on one H100.", "r²SCAN relaxation, in the large cell, 2 runs: 14 to 17 s each on one H100."]}